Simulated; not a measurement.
{"defect": "F in place of N", "place": "in the electrode's outer plane at interface 1", "stack": "monoclinic HfO₂(010) between TiN(001) electrodes", "series": ["The electrode's outermost N site at interface 1, in a stack of monoclinic HfO₂(010) between TiN(001) electrodes, by what takes it", "F in place of N, in a stack of monoclinic HfO₂(010) between TiN(001) electrodes, by its depth"], "model": "The clean cell has 288 atoms and an area of 107 Å², with sides of 10.6 and 10.7 Å. It repeats the electrode and the oxide with no vacuum, so it's a shorted capacitor with two interfaces, whose outer planes of metal are 21.5 Å apart. The electrode is 5 atomic planes of rock-salt TiN(001). It's strained by +2.5% and −3.0% in the plane, to fit the oxide, which has r²SCAN's lattice. The oxide has its exact formula, with no further oxygen for the electrode. From interface 1 to 2, its planes of 8 cations have 12, 12, 16, 16, 16, 16, 13 and 11 O atoms before, between and after them. The electrode has drawn O outwards, so that the oxide's outer layers are rebuilt and have O vacancies of their own. The learned potential PET-MAD annealed its faces from 2200 K, with springs that kept the electrode whole and the layers from mixing. r²SCAN took the lowest of 3 such stacks, tried 14 local disturbances on it (none of the last round lowered it by over 0.06 eV), and relaxed its atoms and period. It is one model, and a real interface has many structures. ", "method": "Plane-wave PAW DFT, with waves that fade out about a cutoff of 510 eV and end at 561, a shifted 2×2×1 k-mesh and 0.2 eV of Gaussian smearing, extrapolated to none. The meta-GGA r²SCAN relaxed all the atoms. The screened hybrid HSE06, the meta-GGA LAK and the GGA PBEsol are single points on its structures. Each functional's last run had a search for lower electronic states, and a free spin unless a note says otherwise. A hybrid gives the oxide the widest gap of these, and is the least suited to the metal. The learned potential PET-MAD relaxed 11 starts at this site. r²SCAN relaxed 3 of the resulting forms. Before r²SCAN's lowest form was chosen, another learned potential relaxed 64 distortions of the best so far, which gave no new form to try. The lattice is the clean stack's. Every formation energy includes r²SCAN's step to a 4×4×1 mesh, which is +0.06 eV. The oxide's band edges are its bulk's in the same functional, lined up by the potential at its inner atoms. The cell is neutral, so any charge on the defect comes from the electrodes, whose Fermi level sets it. Every value is for this cell's 9.4 × 10¹³ defects per cm², with no correction to a lone defect. Inside the oxide that density favours smaller charges, lowers a positive defect's levels and raises a negative one's. No value has vibrations or temperature.", "known_errors": "Against 10 measured barriers for electrons, in stacks with stoichiometric interfaces, HSE06 was 1.34 eV off on average (42% of their size), mostly too low. That failed our check, as it did no better between like cases than predicting no change. Against 8 measured barriers for electrons, in stacks with oxidised interfaces, HSE06 was 0.80 eV off on average (25% of their size), mostly too low. That failed our check, as it did no better between like cases than predicting no change. A defect's shift of the barrier had the measured sign in 9 of 9 cases in HSE06, as a median over sites, though 7 of those medians were under 0.1 eV. No formation energy or size of a shift was checked. Where this model's barriers differ from a real gate's, a defect inside the oxide can take another charge there, and its energy differs by about its charge times that. In r²SCAN, doubling the cell's area (at one k-point) lowered the formation energies of charged defects inside the oxide by 0.07 to 0.21 eV in HfO₂ (four cases, averaging 3.5% of their mean size) and by 0.4 to 0.5 eV in SiO₂ (three, 23%). It moved two in amorphous Al₂O₃ by −0.1 and +0.7 eV, the second of which had rebuilt the small cell's glass, and two at an interface by up to 0.06 eV. A harder search, from other random starts, agreed within 0.02 eV in 22 of 23 sampled cases, and lowered one O vacancy in a glass by 1.4 eV (23%). Both used only PET-MAD. Further starts from another learned potential lowered 5 of 50 cases by over 0.1 eV, by a median of 0.4 eV (19%) and up to 4.8, and the method says whether this case had those. No search annealed, so a lower form can still be missed, above all in a glass.", "notes": ["The clean oxide has filled states of its own in its gap, 0.6 eV under the Fermi level in r²SCAN."], "conventions": "A formation energy exchanges atoms with F₂ molecules and N₂ molecules. Edges and peaks count from the Fermi level, and the near atoms' places from the defect, with z rising through the oxide from interface 1 to 2. The barrier runs from the Fermi level to the oxide's conduction edge. The bands' shift fades towards a far electrode because the two are shorted. The barrier's shift follows that of the bands back to the nearer interface, and a positive one raises the electrode's effective work function.", "the_site_in_the_clean_stack_in_r²SCAN": [{"atom": "N109", "bonds_angstrom": ["Ti 2.04", "Ti 2.07", "Ti 2.09", "Ti 2.12", "Ti 2.13"], "bader_charge": -1.71}], "formation_energy_eV": {"HSE06": -1.3, "LAK": -1.41, "r²SCAN": -1.43, "PBEsol": -1.4}, "shift_of_that_barrier_eV": {"HSE06": -0.13, "LAK": -0.12, "r²SCAN": -0.12, "PBEsol": -0.11}, "agreement_of_the_functionals": {"formation_energy": "the same sign in all, with a spread of 0.13 eV, or 9% of its mean size", "shift_of_the_barrier": "the same sign in all, with a spread of 0.02 eV, or 17% of its mean size"}, "relaxed_structure": {"r²SCAN": {"bonds_angstrom": {"F289": {"Ti103": 2.26, "Ti120": 2.28, "Ti94": 2.32, "Ti114": 2.34, "Ti113": 2.34}}, "largest_move_of_a_host_atom_angstrom": {"within 5 Å": 0.28, "beyond": 0.05}, "near_atoms_angstrom": {"F289": [0.0, 0.0, 0.0], "Ti103": [-0.36, -2.23, -0.14], "Ti120": [2.26, -0.31, -0.09], "Ti94": [-0.02, 0.06, -2.32], "Ti114": [-2.27, 0.53, -0.12], "Ti113": [0.26, 2.32, 0.1], "O128": [-2.09, 0.29, 1.89], "N108": [2.3, 1.71, -0.07], "N97": [-2.36, -1.66, 0.0], "N99": [1.71, -2.41, 0.04], "N90": [2.03, -0.37, -2.15], "N73": [-0.33, -2.05, -2.17], "N81": [0.28, 2.12, -2.12], "N82": [-2.07, 0.45, -2.18], "O143": [-0.37, -2.16, 2.16], "N102": [-1.79, 2.53, -0.03], "O123": [-0.08, 2.32, 2.09]}}}, "other_minima_without_the_electronic_search": {"r²SCAN": [{"eV_higher": 0.62, "bonded_to": "two Ti and one Hf"}]}, "electrons": {"HSE06": {"oxide_edges_nearest_the_defect_in_the_clean_stack_eV": {"valence": -4.67}, "bader_charges": {"F289": -0.89, "Ti103": 1.79, "Ti120": 1.91, "Ti94": 1.84, "Ti114": 1.93, "Ti113": 2.0}, "their_changes_from_the_clean_stack": {"Ti103": -0.07, "Ti120": -0.03, "Ti94": -0.02, "Ti114": -0.02, "Ti113": -0.02}, "spin_on_the_near_atoms_muB": 0.18, "shift_of_the_oxide's_bands_eV_by_distance_from_that_interface": {"5 Å": -0.11, "8 Å": -0.09, "11 Å": -0.07, "14 Å": -0.05, "17 Å": -0.04}}, "LAK": {"oxide_edges_nearest_the_defect_in_the_clean_stack_eV": {"valence": -3.98}, "bader_charges": {"F289": -0.88, "Ti103": 1.82, "Ti120": 1.92, "Ti94": 1.85, "Ti114": 1.94, "Ti113": 2.0}, "their_changes_from_the_clean_stack": {"Ti103": -0.06, "Ti120": -0.03, "Ti94": -0.03, "Ti114": -0.02, "Ti113": -0.03}, "spin_on_the_near_atoms_muB": 0.0, "shift_of_the_oxide's_bands_eV_by_distance_from_that_interface": {"5 Å": -0.1, "8 Å": -0.09, "11 Å": -0.06, "14 Å": -0.05, "17 Å": -0.03}}, "r²SCAN": {"oxide_edges_nearest_the_defect_in_the_clean_stack_eV": {"valence": -3.81}, "bader_charges": {"F289": -0.87, "Ti103": 1.76, "Ti120": 1.86, "Ti94": 1.79, "Ti114": 1.88, "Ti113": 1.94}, "their_changes_from_the_clean_stack": {"Ti103": -0.06, "Ti120": -0.03, "Ti94": -0.02, "Ti114": -0.02, "Ti113": -0.03}, "spin_on_the_near_atoms_muB": 0.0, "shift_of_the_oxide's_bands_eV_by_distance_from_that_interface": {"5 Å": -0.1, "8 Å": -0.08, "11 Å": -0.06, "14 Å": -0.05, "17 Å": -0.03}}, "PBEsol": {"oxide_edges_nearest_the_defect_in_the_clean_stack_eV": {"valence": -3.33}, "bader_charges": {"F289": -0.85, "Ti103": 1.67, "Ti120": 1.76, "Ti94": 1.7, "Ti114": 1.78, "Ti113": 1.85}, "their_changes_from_the_clean_stack": {"Ti103": -0.05, "Ti120": -0.02, "Ti94": -0.01, "Ti114": -0.01, "Ti113": -0.02}, "spin_on_the_near_atoms_muB": 0.0, "shift_of_the_oxide's_bands_eV_by_distance_from_that_interface": {"5 Å": -0.09, "8 Å": -0.07, "11 Å": -0.05, "14 Å": -0.04, "17 Å": -0.03}}}, "run_times": ["search of the defect's forms with the learned potential PET-MAD (288 atoms): 214 s on 16 vCPUs (AMD EPYC).", "relaxation with r²SCAN, 4 runs (288 atoms): 193 to 780 s each on 16 vCPUs (AMD EPYC, AMD EPYC 9755, Intel Xeon, Intel Xeon 6975P-C).", "single point with r²SCAN, 4 runs (288 atoms): 371 to 4,276 s each on 32 vCPUs (AMD EPYC, AMD EPYC 9755, Intel Xeon).", "relaxations with a learned potential, and not DFT (288 atoms): 13 s on one shared H100.", "single point with HSE06 (288 atoms): 215 s on one H200.", "run in the DFT code that needed a larger machine (288 atoms): 2,029 s on 60 vCPUs (AMD EPYC).", "single point with HSE06 (288 atoms): 426 s on one H100.", "single point with LAK, 2 runs (288 atoms): 1,003 to 2,431 s each on 32 vCPUs (AMD EPYC 9755, Intel Xeon).", "single point with PBEsol, 2 runs (288 atoms): 452 to 1,613 s each on 32 vCPUs (AMD EPYC, AMD EPYC 9755)."]}